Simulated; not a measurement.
{"defect": "one of the stack's own Si–Si bonds", "place": "0.7 Å into the Si₀.₂₅Ge₀.₇₅ from interface 2, relaxed Si₀.₂₅Ge₀.₇₅(001) under SiO₂", "stack": "SiO₂ on relaxed Si₀.₂₅Ge₀.₇₅(001)", "series": ["the bonds between two cations or two anions in one stack, in a stack of SiO₂ on relaxed Si₀.₂₅Ge₀.₇₅(001)", "one of the bonds at site 2 in a stack of SiO₂ on relaxed Si₀.₅Ge₀.₅(001), and in stacks of the same bonding, by the channel's share of Ge"], "model": "The clean cell has 212 atoms and is 11.2 × 11.2 Å in the plane. It repeats 18 Å of Si₀.₂₅Ge₀.₇₅ and 12 Å of amorphous SiO₂, with no vacuum. In the plane the Si₀.₂₅Ge₀.₇₅ has r²SCAN's lattice constant (a = 5.611 Å). The alloy is ordered, but its atoms that bond to the film's anions are all Si, and those that bear H are Ge. Its band edges are those of a 16-atom cell of another order, which in r²SCAN lay within 0.06 eV (about 10% of the gap) of the mean of six random 64-atom ones. The film is one small, fully bonded network of about 2.2 g/cm³, which stands in for the glass. The channel's atoms with one, two and three bonds to O number 5, 2 and 1 at interface 1, and 4, 3 and 2 at interface 2. The cell has the bonds of a model of SiO₂ on relaxed Si₀.₅Ge₀.₅(001). That is one of 48 networks that were annealed by switching bonds under a model of springs, with four H atoms on chosen sorts of site. The learned potential PET-MAD relaxed the lowest, and r²SCAN chose among eight for a low energy, a clean gap, a small field in the channel and a usual density. The cell was aged until 47 anneals and pushes with PET-MAD proposed nothing that r²SCAN put 0.01 eV lower. r²SCAN then relaxed its atoms and its period. A real interface has many local structures, and this is only one. The alloy's order has two planes of pure Ge and two of half Ge in turn, which a trend with depth will follow.", "method": "Plane-wave PAW DFT in our DFT code, with waves that fade out about a cutoff of 510 eV and end at 561, the one k-point (¼, ¼, ¼) and 0.01 eV of Gaussian smearing. The meta-GGA r²SCAN and the screened hybrid HSE06 each relaxed all the atoms, at a fixed lattice. The learned potential PET-MAD, which knows no charge, relaxed 44 starts near this site and proposed 10 forms. Rough neutral single points, and then the relaxed states' orbitals, suggested which charges could be stable with the Fermi level between about -1.6 and 2.5 eV on HSE06's scale below. No charge past ±4 was tried, nor past ±2 in a cell that differs from the clean one only by an O atom or an added H. r²SCAN relaxed the likeliest forms, and some that were built by rule, with the charge +2, +1, 0, −1 or −2. In each charge that it held, it also relaxed any new form among the lowest two that another learned potential found from those forms and 32 or more distortions. That search had two rounds, whose starts and forms are counted together, repeats included. The second had more and other distortions, and handed up to twice as many forms to r²SCAN. HSE06 relaxed the lowest of them and further starts, with the charge 0. Each charge's lowest state was then solved again, in every functional, with a free spin and a search for lower electronic states. A charge counts only if it stays at the defect. Its periodic images are removed by this study's own solution of Komsa and Pasquarello's model, with a Gaussian charge and a fitted dipole between layers of calculated permittivity, lined up at the far atoms. As a check, HSE06 relaxed each state again in a cell of twice the area, without that search. A layer's band edges are calculated apart, in the same functional on a k-mesh, and lined up by the potential at its inner atoms. They are the bulk material's, and lack a thin layer's confinement, though a monolayer's are those of the lone sheet. A crystal's have r²SCAN's shift from spin–orbit coupling, which nothing else has, and a glass's lie in the tails of its bands. No energy has vibrations or temperature.", "known_errors": "Against 10 measured levels of dangling bonds at Si and SiC under SiO₂, HSE06 was 0.58 eV off on average (28% of the gap). That failed our check, as it did no better between like cases than predicting no change. On Si its +1/0 levels were on average 0.31 eV too low (28%), and its 0/−1 levels 0.13 eV too high (12%). On SiC those of a C adatom over a second-layer C, which may not be the measured centre, were 2.01 eV too high (62%). Against 46 measured levels of main-group defects in bulk crystals, placed in the middle of such stacks' channels, HSE06 gave a value for 43, and was 0.13 eV off on average (7% of the gap). That missed our marks, but beat predicting no change between like cases. Against 24 measured levels of transition metals placed likewise, HSE06 was 0.18 eV off on average (13% of the gap). That passed our check. Against 9 measured levels in insulators, which are less surely assigned, HSE06 gave a value for 7, and was 0.54 eV off on average (8% of the insulator's calculated gap), mostly too low. That missed our marks, but beat predicting no change between like cases. Against 36 measured valence offsets at insulators, HSE06 was 0.73 eV off on average (36% of their size), mostly too low. That missed our marks, but beat predicting no change between like cases. HSE06's isotropic hyperfine couplings were a median of 22% from 9 measured ones. That missed our marks, but beat predicting no change between like cases. This stack's HSE06 barrier for electrons from Si₀.₂₅Ge₀.₇₅ into amorphous SiO₂, as a mean over its interfaces, is 0.81 eV (26%) under one laboratory's measurement. A 4×4 k-mesh moved r²SCAN's formation energies of seven defects by up to 0.03 eV (about 1%) in a stack on Si that is 12 Å wide, and a Si vacancy's by 0.18 eV (about 5%) in one of 11 Å. The search for forms had one round unless the method says two, and it can miss a lower one, above all in a glass. After one round, a harder search put some charge over 0.1 eV lower in r²SCAN in 18 of 70 random defects, by 0.55 eV on average (19% of those formation energies) and up to 1.3. After two, a third round did so in 8 of 50 others, by 0.47 eV on average (23% of those formation energies) and up to 1.0. A state with fewer than two unpaired electrons had our DFT code's light search for lower electronic states, and its standard one lowered none of 180 such states. In 139 defects, VASP's r²SCAN levels on the same structures differed by 0.02 eV on average (0.8% of the first layer's HSE06 gap).", "notes": ["The clean stack has this site as it stands, so the formation energies are only those of charging or reshaping it.", "Other charges were tried only in r²SCAN, which gave none that HSE06 took up. This cell can't show a shallow level."], "conventions": "Edges, levels and orbitals count from each functional's own valence edge of Si₀.₂₅Ge₀.₇₅, where that layer comes nearest to the defect. A formation energy has the Fermi level there. Atoms keep their numbers in the clean stack. The near atoms' places count from the defect's centre, with z across the layers. Each is at its periodic image nearest that, so a bond may cross the cell's edge. An IAO charge is an atom's charge in our DFT code's intrinsic atomic orbitals.", "the_site_in_the_clean_stack_in_HSE06": {"atoms": [{"atom": "Si2", "bonds_angstrom": ["O 1.655", "Ge 2.406", "Ge 2.426", "Si 2.442"], "bond_angles_degrees": [102.5, 109.6, 109.8, 109.8, 111.6, 113.0], "iao_charge": 0.57}, {"atom": "Si7", "bonds_angstrom": ["O 1.681", "Si 2.359", "Ge 2.366", "Si 2.442"], "bond_angles_degrees": [100.2, 104.7, 106.1, 107.3, 111.5, 126.6], "iao_charge": 0.5}]}, "band_edges_eV": {"HSE06": {"Si₀.₂₅Ge₀.₇₅": {"valence": 0.0, "conduction": 0.83}, "amorphous SiO₂": {"valence": -4.38, "conduction": 3.09}}, "HISS": {"Si₀.₂₅Ge₀.₇₅": {"valence": 0.0, "conduction": 1.11}, "amorphous SiO₂": {"valence": -4.92, "conduction": 3.62}}, "TASK": {"Si₀.₂₅Ge₀.₇₅": {"valence": 0.0, "conduction": 0.82}, "amorphous SiO₂": {"valence": -4.14, "conduction": 4.36}}, "r²SCAN": {"Si₀.₂₅Ge₀.₇₅": {"valence": 0.0, "conduction": 0.48}, "amorphous SiO₂": {"valence": -3.74, "conduction": 2.62}}, "G₀W₀ from HSE06, in the bulk crystal, on HSE06's scale, with no like correction to the defect's levels": {"known_error": "G₀W₀'s edges aren't shown to be better than the hybrids'. It has no vertex terms or vibrations, its gap of Si is 1.41 eV, or 26% over the 1.12 measured at room temperature, and a start from r²SCAN made seven crystals' gaps 6 to 15% narrower.", "Si₀.₂₅Ge₀.₇₅": {"valence": -0.53, "conduction": 0.48}}}, "lowest held charges as the Fermi level rises through the gap of Si₀.₂₅Ge₀.₇₅": {"HSE06": ["0"], "HISS": ["0"], "TASK": ["0"], "r²SCAN": ["0"]}, "charge_states": [{"charge": "0", "formation_energy_eV": {"HSE06": 0.0, "HISS": 0.0, "r²SCAN": 0.0}, "in_HSE06": {"net_spin_moment_mu_B": 0, "atoms": [{"atom": "Si2", "bonds_angstrom": {"O168": 1.655, "Ge13": 2.406, "Ge12": 2.426, "Si7": 2.442}, "bond_angles_degrees": [102.5, 109.6, 109.8, 109.8, 111.5, 113.0], "iao_charge": 0.57, "iao_charge_in_the_clean_stack": 0.57}, {"atom": "Si7", "bonds_angstrom": {"O180": 1.681, "Si15": 2.359, "Ge16": 2.366, "Si2": 2.442}, "bond_angles_degrees": [100.2, 104.7, 106.1, 107.3, 111.5, 126.6], "iao_charge": 0.5, "iao_charge_in_the_clean_stack": 0.5}], "distances_across_the_defect_angstrom": {"Si2–Si7": 2.44}, "largest_move_of_a_host_atom_angstrom": {"within 5 Å": 0.0, "beyond": 0.01}, "included_correction_for_periodic_images_eV": 0.0, "near_atoms_angstrom": {"Si2": [-0.94, -0.78, -0.01], "Si7": [0.94, 0.78, 0.01], "O180": [1.72, 0.63, -1.48], "O168": [-1.29, -1.21, -1.57], "Ge13": [-0.07, -2.67, 1.19], "Si15": [0.14, 2.77, 0.99], "Ge16": [2.57, 0.15, 1.6], "Ge12": [-2.83, 0.21, 1.15], "Si126": [2.26, -0.76, -2.15], "Si138": [-0.57, -1.03, -3.0], "O161": [0.99, -1.43, -2.88], "Ge20": [-1.44, 1.67, 2.55], "Ge21": [1.27, -1.42, 2.86], "O157": [2.86, -1.72, -0.97], "O194": [-0.8, 0.52, -3.44], "O111": [-0.36, 3.69, -0.27], "Si6": [3.89, -1.1, 0.17], "Ge3": [-4.07, 1.82, -0.24], "O163": [4.82, -0.03, -0.62]}}, "change of HSE06's formation energy in a cell of twice the area, eV": 0.0}], "charges_tried_and_not_held": {"r²SCAN": {"+2": "a hole lay in the stack's own filled states, wholly or in part", "+1": "a hole lay in the stack's own filled states, wholly or in part", "−1": "an electron lay in the stack's own empty states, wholly or in part", "−2": "an electron lay in the stack's own empty states, wholly or in part"}}, "run_times": ["r²SCAN relaxation in our DFT code, 8 runs (212 atoms): 55 to 650 s each on 16 vCPUs (AMD EPYC, AMD EPYC 9755, Intel Xeon, Intel Xeon 6975P-C).", "search of the defect's forms with the learned potential PET-MAD, 2 runs (212 atoms): 202 to 269 s each on 16 vCPUs (AMD EPYC, Intel Xeon).", "r²SCAN single point with a search for lower states in our DFT code, 2 runs (212 atoms): 140 to 406 s each on 16 vCPUs (AMD EPYC, Intel Xeon).", "r²SCAN rough single points on the proposed forms in our DFT code, 4 runs (212 atoms): 34 to 110 s each on 16 vCPUs (AMD EPYC, Intel Xeon).", "relaxations with a learned potential, and not DFT, 2 runs (212 atoms): 5 to 7 s each on one shared H100.", "HSE06 relaxation in our DFT code, 2 runs (212 atoms): 303 to 328 s each on 16 vCPUs (AMD EPYC).", "HSE06 single point with a search for lower states in our DFT code (212 atoms): 38 s on one H200.", "HSE06 single point with a search for lower states in our DFT code (212 atoms): 576 s on 32 vCPUs (AMD EPYC).", "HISS single point with a search for lower states in our DFT code (212 atoms): 1,431 s on 32 vCPUs (Intel Xeon).", "HISS single point with a search for lower states in our DFT code (212 atoms): 64 s on one H100.", "TASK single point with a search for lower states in our DFT code, 2 runs (212 atoms): 139 to 253 s each on 16 vCPUs (AMD EPYC, Intel Xeon 6975P-C).", "HSE06 relaxation in our DFT code (424 atoms): 44 s on one H200.", "HSE06 relaxation in our DFT code (424 atoms): 32 s on one H100."]}